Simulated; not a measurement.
{"formula": "Na3BiV2O8", "space_group": "P2_1/c", "property": "relaxed structure and formation energy", "method": {"name": "r²SCAN", "program": "dft", "known_error": "On oxides and halides in our tests, it missed measured formation enthalpies by 0.07 eV per atom and volumes by 1% on average. Its competing phases and elements may have used any of our builds. Put on one zero, their energies agreed within 0.13 meV per atom in nine of ten, but about one magnetic run in fifty ended in another state."}, "notes": ["A learned potential took the relaxation's first steps, and DFT finished it. No distortion of lower symmetry was looked for, except any that an order of spins or orbitals brings, so the crystal may be unstable against one.", "The values with spin–orbit coupling rest on a further run, with no atom moved. All the others leave it out. In our tests on four compounds of Pb, formation energies lay 0.12 eV per atom below measured enthalpies on average without the coupling, and 0.03 below with it.", "The hull is built from a list of measured and predicted phases of these elements, in the same method. Most of those were relaxed by a learned potential and then loosely by DFT, which in a few left the potential's cell as it was.", "In our tests the cohesive energies of 22 transition metals missed by 0.4 eV per atom on average, and a compound carries its elements' errors in proportion.", "Without spin–orbit coupling, which lowers free atoms of Tl, Pb, Bi and Po, the cohesive energy is too high.", "A label such as Na1 counts that element's sites, in the structure's order.", "The formation energy is relative to bcc Na, rhombohedral Bi, bcc V and O₂ molecules.", "Our list of phases has no other structure of this formula, so none was compared.", "With spin–orbit coupling a gap in r²SCAN is usually too narrow, so it needn't be nearer the real one than the gap without."], "values": {"formation_energy_eV_per_atom": -2.271, "energy_above_hull_meV_per_atom": 0, "cohesive_energy_eV_per_atom": 4.96, "band_gap_eV": 3.05, "gap_is_direct": false, "least_direct_gap_eV": 3.13, "density_g_per_cm3": 4.3, "volume_Å3_per_atom": 14.02, "magnetic_order": "none", "formation_energy_with_spin_orbit_eV_per_atom": -2.233, "band_gap_with_spin_orbit_eV": 2.77, "least_direct_gap_with_spin_orbit_eV": 2.96, "dimensions_of_bonding": 3, "is_polar": false, "nearest_neighbours_Å": {"V–O": 1.66, "Na–O": 2.3, "Bi–O": 2.33}, "neighbours": {"Na1": "6 O (2 at 2.30, 2 at 2.32 and 2 at 2.78 Å) [NaO₆ octahedron, uneven bonds, angles 78 to 102°]", "Na2": "6 O (5 at 2.36 to 2.60 and 1 at 3.07 Å) [2 more O at 3.27 to 3.30 Å]", "Bi": "6 O (2 at 2.33, 2 at 2.35 and 2 at 2.36 Å) [BiO₆ octahedron, angles 82 to 98°]", "V": "4 O (1 at 1.66, 1 at 1.72 and 2 at 1.74 Å) [VO₄ tetrahedron]", "O1": "1 V at 1.72 Å, 1 Bi at 2.35 Å and 1 Na at 2.40 Å", "O2": "1 V at 1.74 Å, 3 Na (1 at 2.32, 1 at 2.45 and 1 at 3.07 Å) and 1 Bi at 2.36 Å", "O3": "1 V at 1.66 Å and 3 Na (1 at 2.30, 1 at 2.36 and 1 at 2.60 Å)", "O4": "1 V at 1.74 Å, 1 Bi at 2.33 Å and 2 Na at 2.41 and 2.78 Å"}, "shortest_distances_of_other_pairs_Å": {"Na–V": 3.24, "Na–Na": 3.37, "Na–Bi": 3.6, "Bi–V": 3.65}, "lowest_mixture_of_other_formulas": [{"formula": "Na4V2O7", "space_group": "C2/c", "share_of_atoms": 0.619, "formation_energy_eV_per_atom": -2.414, "structure_is_from": "the Materials Project"}, {"formula": "NaBi3V2O10", "space_group": "P1", "share_of_atoms": 0.381, "formation_energy_eV_per_atom": -2.007, "structure_is_from": "the Materials Project"}], "energy_above_that_mixture_meV_per_atom": -12}, "structure": {"cell": {"a": 5.48, "b": 9.961, "c": 8.886, "beta": 125.98}, "sites": [["Na", "2a", 0, 0, 0], ["Na", "4e", 0.3019, 0.1396, 0.7979], ["Bi", "2d", 0.5, 0, 0.5], ["V", "4e", 0.211, 0.682, 0.2212], ["O", "4e", 0.1225, 0.1294, 0.4785], ["O", "4e", 0.185, 0.6463, 0.7484], ["O", "4e", 0.2596, 0.5989, 0.3996], ["O", "4e", 0.5104, 0.6436, 0.2112]], "relaxed_in": "r²SCAN", "before_relaxation": {"source": "a guess, made by putting other elements into another crystal's structure, and relaxing or resizing it with learned potentials", "space_group": "P2_1/c", "cell": {"a": 5.551, "b": 9.895, "c": 8.915, "beta": 125.56}, "sites": [["Na", "2a", 0, 0, 0], ["Na", "4e", 0.3154, 0.1423, 0.7997], ["Bi", "2d", 0.5, 0, 0.5], ["V", "4e", 0.2041, 0.6821, 0.2199], ["O", "4e", 0.1317, 0.134, 0.4783], ["O", "4e", 0.1831, 0.6445, 0.7487], ["O", "4e", 0.2564, 0.5964, 0.3993], ["O", "4e", 0.4985, 0.6435, 0.2074]]}}, "notes_on_the_results": {"notes": ["Through its 6 O, Na1 shares edges with 4 Na and 2 Bi, and corners with 2 Na (Na–O–Na 107°) and 6 V. Through its 6 O, Na2 shares edges with 3 Na, 1 Bi and 1 V, and corners with 3 Na (Na–O–Na 107 to 166°), 2 Bi and 4 V. Through its 6 O, Bi shares edges with 4 Na, and corners with 4 Na and 6 V. Through its 4 O, V shares an edge with 1 Na, and corners with 7 Na and 3 Bi.", "The relaxed crystal is itself among the listed phases, one built by analogy with a form of Na₃ErV₂O₈.", "No moments survive from a start with parallel spins.", "The band gap is indirect, from a point near k = (0, 0.39, 0) to the zone-boundary point k = (0.5, 0, 0). The least direct gap lies at Γ. Here k is in the reciprocal axes of the conventional cell.", "Without spin–orbit coupling, a wide gap in r²SCAN of an oxide of Bi is typically within about 10% of the measured edge of absorption."]}, "run_times": {"relaxation_and_ground_state": ["The learned potential PET-OMat, first guess at the structure, which DFT may not use (28 atoms): 9 s on 4 vCPUs (Intel Xeon).", "r²SCAN single point, 2 runs (28 atoms): 9 s (24 k-points, spin-polarised) and 11 s (108 k-points) on 16 vCPUs (Intel Xeon).", "r²SCAN single point (28 atoms, 18 k-points): 12 s on 4 vCPUs (Intel Xeon).", "r²SCAN relaxation (28 atoms, 24 k-points, 6 steps): 10 s on 16 vCPUs (Intel Xeon).", "r²SCAN single point with band energies, 3 runs (28 atoms, 36 k-points): from 8 s (bands at 9 k-points) to 16 s (bands at 78 k-points) on 16 vCPUs (Intel Xeon), summing to 33 s.", "r²SCAN+SOC single point with band energies, 2 runs (28 atoms, 18 k-points): 16 s (with a search for the band edges over many further k-points) and 17 s (bands at 13 k-points) on 16 vCPUs (Intel Xeon).", "Together these used 27 vCPU-minutes."]}}